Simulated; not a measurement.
{"series": "Responses to fields and strains: Hf0.5Zr0.5O2 with 2 N on anion sites and 1 anion vacancy, in a cell of 32 formula units, as a (111) film", "what_changes": "the strain", "about": "These values are gathered from the members' own records, and the series may have further members that aren't given here. A pair of members is compared in the methods that have both. The methods disagree on it if two put it in opposite orders, each by more than any stated margin, and it's otherwise too close to tell if one is within that margin. Signs are counted likewise. A percentage is null where the mean size is within the margin. Agreement between methods doesn't show that they're right.", "quantities": [{"quantity": "the polar phase's static permittivity normal to the film", "methods_and_checks": ["DFT, for one domain at 0 K, from structures that the learned potential PET-MAD proposed. Each functional has its own relaxations. Against measurements, the static permittivity of stress-free cells in r²SCAN+rVV10 had errors of −31 to +145% (8 values) in HfO2 and its alloys and −11 to +27% (6 values) in ZrO2 and its alloys."], "members": [{"member": "-2%", "r²SCAN+rVV10": 23.1, "r²SCAN": 23.8, "PBEsol": 24.5, "LDA": 23.1}, {"member": "0%", "r²SCAN+rVV10": 22.7, "r²SCAN": 23.4, "PBEsol": 24.0, "LDA": 22.7}, {"member": "2%", "r²SCAN+rVV10": 23.5, "r²SCAN": 24.3, "PBEsol": 24.8, "LDA": 23.4}], "agreement": {"margin": 0.2, "all methods": {"on_each_member's_sign": {"agree": 3, "disagree": 0}, "on_each_pair's_order": {"agree": 3, "disagree": 0}}, "r²SCAN against r²SCAN+rVV10": {"on_each_member's_sign": {"agree": 3, "disagree": 0}, "on_each_pair's_order": {"agree": 3, "disagree": 0}, "mean_difference": 0.733, "mean_absolute_difference_as_percent_of_the_mean_size": 3.2, "mean_absolute_difference_in_changes_between_members_as_percent_of_their_mean_size": 12.5}, "PBEsol against r²SCAN+rVV10": {"on_each_member's_sign": {"agree": 3, "disagree": 0}, "on_each_pair's_order": {"agree": 3, "disagree": 0}, "mean_difference": 1.33, "mean_absolute_difference_as_percent_of_the_mean_size": 5.8, "mean_absolute_difference_in_changes_between_members_as_percent_of_their_mean_size": 12.5}, "LDA against r²SCAN+rVV10": {"on_each_member's_sign": {"agree": 3, "disagree": 0}, "on_each_pair's_order": {"agree": 3, "disagree": 0}, "mean_difference": -0.0333, "mean_absolute_difference_as_percent_of_the_mean_size": 0.1, "mean_absolute_difference_in_changes_between_members_as_percent_of_their_mean_size": 12.5}}}, {"quantity": "the polar phase's e33, in C/m²", "methods_and_checks": ["DFT, for one domain at 0 K, from structures that the learned potential PET-MAD proposed. Each functional has its own relaxations. Signs are for an axis along the polarisation, as counted from the fluorite structure. This quantity wasn't checked against measurements in HfO2 or ZrO2."], "members": [{"member": "-2%", "r²SCAN+rVV10": -1.51, "r²SCAN": -1.31, "PBEsol": -1.44, "LDA": -1.67}, {"member": "0%", "r²SCAN+rVV10": -1.17, "r²SCAN": -1.04, "PBEsol": -1.12, "LDA": -1.27}, {"member": "2%", "r²SCAN+rVV10": -1.18, "r²SCAN": -1.22, "PBEsol": -1.14, "LDA": -1.16}], "agreement": {"margin": 0.015, "all methods": {"on_each_member's_sign": {"agree": 3, "disagree": 0}, "on_each_pair's_order": {"agree": 2, "disagree": 1}}, "r²SCAN against r²SCAN+rVV10": {"on_each_member's_sign": {"agree": 3, "disagree": 0}, "on_each_pair's_order": {"agree": 2, "disagree": 0, "too_close_to_tell": 1}, "mean_difference": 0.0967, "mean_absolute_difference_as_percent_of_the_mean_size": 9.6, "mean_absolute_difference_in_changes_between_members_as_percent_of_their_mean_size": 70.6}, "PBEsol against r²SCAN+rVV10": {"on_each_member's_sign": {"agree": 3, "disagree": 0}, "on_each_pair's_order": {"agree": 2, "disagree": 0, "too_close_to_tell": 1}, "mean_difference": 0.0533, "mean_absolute_difference_as_percent_of_the_mean_size": 4.1, "mean_absolute_difference_in_changes_between_members_as_percent_of_their_mean_size": 8.8}, "LDA against r²SCAN+rVV10": {"on_each_member's_sign": {"agree": 3, "disagree": 0}, "on_each_pair's_order": {"agree": 2, "disagree": 0, "too_close_to_tell": 1}, "mean_difference": -0.08, "mean_absolute_difference_as_percent_of_the_mean_size": 7.3, "mean_absolute_difference_in_changes_between_members_as_percent_of_their_mean_size": 52.9}}}, {"quantity": "the polar phase's d33 with its plane clamped, in pm/V", "methods_and_checks": ["DFT, for one domain at 0 K, from structures that the learned potential PET-MAD proposed. Each functional has its own relaxations. Signs are for an axis along the polarisation, as counted from the fluorite structure. This quantity wasn't checked against measurements in HfO2 or ZrO2."], "members": [{"member": "-2%", "r²SCAN+rVV10": -2.61, "r²SCAN": -2.84, "PBEsol": -2.58, "LDA": -2.24}, {"member": "0%", "r²SCAN+rVV10": -1.63, "r²SCAN": -1.82, "PBEsol": -1.56, "LDA": -1.26}, {"member": "2%", "r²SCAN+rVV10": -0.55, "r²SCAN": -0.78, "PBEsol": -0.42, "LDA": 0.0}], "agreement": {"margin": 0.05, "all methods": {"on_each_member's_sign": {"agree": 2, "disagree": 0, "too_close_to_tell": 1}, "on_each_pair's_order": {"agree": 3, "disagree": 0}}, "r²SCAN against r²SCAN+rVV10": {"on_each_member's_sign": {"agree": 3, "disagree": 0}, "on_each_pair's_order": {"agree": 3, "disagree": 0}, "mean_difference": -0.217, "mean_absolute_difference_as_percent_of_the_mean_size": 13.6, "mean_absolute_difference_in_changes_between_members_as_percent_of_their_mean_size": 1.9}, "PBEsol against r²SCAN+rVV10": {"on_each_member's_sign": {"agree": 3, "disagree": 0}, "on_each_pair's_order": {"agree": 3, "disagree": 0}, "mean_difference": 0.0767, "mean_absolute_difference_as_percent_of_the_mean_size": 4.8, "mean_absolute_difference_in_changes_between_members_as_percent_of_their_mean_size": 4.9}, "LDA against r²SCAN+rVV10": {"on_each_member's_sign": {"agree": 2, "disagree": 0, "too_close_to_tell": 1}, "on_each_pair's_order": {"agree": 3, "disagree": 0}, "mean_difference": 0.43, "mean_absolute_difference_as_percent_of_the_mean_size": 26.9, "mean_absolute_difference_in_changes_between_members_as_percent_of_their_mean_size": 8.7}}}, {"quantity": "the tetragonal phase's static permittivity normal to the film, with its fourfold axis at about 55° to the film's normal", "methods_and_checks": ["DFT, for one domain at 0 K, from structures that the learned potential PET-MAD proposed. Each functional has its own relaxations. Against measurements, the static permittivity of stress-free cells in r²SCAN+rVV10 had errors of −31 to +145% (8 values) in HfO2 and its alloys and −11 to +27% (6 values) in ZrO2 and its alloys."], "members": [{"member": "-2%", "note": "In every method the tetragonal cell has distorted with the cell's own period, and only 0 to 75% of the Hf and Zr that could have eight bonds keep them. That can halve its permittivity. The tetragonal phase's ions don't respond linearly to fields of ±1 MV/cm in r²SCAN+rVV10, so its linear values may hold only for much smaller ones.", "r²SCAN+rVV10": 49.7, "r²SCAN": 15.6, "PBEsol": 48.0, "LDA": 50.3}, {"member": "0%", "note": "In r²SCAN the tetragonal cell has distorted with the cell's own period, and only 61% of the Hf and Zr that could have eight bonds keep them. That can halve its permittivity. The other methods are in a less distorted form. The tetragonal phase's ions don't respond linearly to fields of ±1 MV/cm in r²SCAN+rVV10, so its linear values may hold only for much smaller ones.", "r²SCAN+rVV10": 64.6, "r²SCAN": 43.4, "PBEsol": 75.0, "LDA": 42.9}, {"member": "2%", "note": "In every method the tetragonal cell has distorted with the cell's own period, and only 29 to 43% of the Hf and Zr that could have eight bonds keep them. That can halve its permittivity. The tetragonal phase's ions don't respond linearly to fields of ±1 MV/cm in r²SCAN+rVV10, so its linear values may hold only for much smaller ones.", "r²SCAN+rVV10": 26.8, "r²SCAN": 26.5, "PBEsol": 27.0, "LDA": 35.9}], "agreement": {"margin": 0.4, "all methods": {"on_each_member's_sign": {"agree": 3, "disagree": 0}, "on_each_pair's_order": {"agree": 1, "disagree": 2}}, "r²SCAN against r²SCAN+rVV10": {"on_each_member's_sign": {"agree": 3, "disagree": 0}, "on_each_pair's_order": {"agree": 2, "disagree": 1}, "mean_difference": -18.5, "mean_absolute_difference_as_percent_of_the_mean_size": 39.4, "mean_absolute_difference_in_changes_between_members_as_percent_of_their_mean_size": 89.4}, "PBEsol against r²SCAN+rVV10": {"on_each_member's_sign": {"agree": 3, "disagree": 0}, "on_each_pair's_order": {"agree": 3, "disagree": 0}, "mean_difference": 2.97, "mean_absolute_difference_as_percent_of_the_mean_size": 8.7, "mean_absolute_difference_in_changes_between_members_as_percent_of_their_mean_size": 32.0}, "LDA against r²SCAN+rVV10": {"on_each_member's_sign": {"agree": 3, "disagree": 0}, "on_each_pair's_order": {"agree": 2, "disagree": 1}, "mean_difference": -4.0, "mean_absolute_difference_as_percent_of_the_mean_size": 22.3, "mean_absolute_difference_in_changes_between_members_as_percent_of_their_mean_size": 81.5}}}, {"quantity": "the monoclinic phase's static permittivity normal to the film, with its long axis (when stress-free) at about 55° to the film's normal, its twofold axis at about 55° to the film's normal and the normal within its acute angle", "methods_and_checks": ["DFT, for one domain at 0 K, from structures that the learned potential PET-MAD proposed. Each functional has its own relaxations. Against measurements, the static permittivity of stress-free cells in r²SCAN+rVV10 had errors of −31 to +145% (8 values) in HfO2 and its alloys and −11 to +27% (6 values) in ZrO2 and its alloys."], "members": [{"member": "-2%", "note": "In every method the monoclinic cell lies 34 to 41% of the way from the pure phase to the tetragonal phase, so its permittivity can be far from an undistorted one's.", "r²SCAN+rVV10": 20.5, "r²SCAN": 20.5, "PBEsol": 21.1, "LDA": 20.9}, {"member": "0%", "note": "In every method the monoclinic cell lies 28 to 32% of the way from the pure phase to the tetragonal phase, so its permittivity can be far from an undistorted one's.", "r²SCAN+rVV10": 21.3, "r²SCAN": 21.5, "PBEsol": 21.8, "LDA": 20.9}], "agreement": {"margin": 0.2, "all methods": {"on_each_member's_sign": {"agree": 2, "disagree": 0}, "on_each_pair's_order": {"agree": 0, "disagree": 0, "too_close_to_tell": 1}}, "r²SCAN against r²SCAN+rVV10": {"on_each_member's_sign": {"agree": 2, "disagree": 0}, "on_each_pair's_order": {"agree": 1, "disagree": 0}, "mean_difference": 0.1, "mean_absolute_difference_as_percent_of_the_mean_size": 0.5, "mean_absolute_difference_in_changes_between_members_as_percent_of_their_mean_size": 25.0}, "PBEsol against r²SCAN+rVV10": {"on_each_member's_sign": {"agree": 2, "disagree": 0}, "on_each_pair's_order": {"agree": 1, "disagree": 0}, "mean_difference": 0.55, "mean_absolute_difference_as_percent_of_the_mean_size": 2.6, "mean_absolute_difference_in_changes_between_members_as_percent_of_their_mean_size": 12.5}, "LDA against r²SCAN+rVV10": {"on_each_member's_sign": {"agree": 2, "disagree": 0}, "on_each_pair's_order": {"agree": 0, "disagree": 0, "too_close_to_tell": 1}, "mean_difference": 0.0, "mean_absolute_difference_as_percent_of_the_mean_size": 1.9, "mean_absolute_difference_in_changes_between_members_as_percent_of_their_mean_size": 100.0}}}]}